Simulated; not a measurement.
{"material": "amorphous SiO₂/largely crystalline HfO₂ with an oxide layer of 50% Dy and 50% Nd", "family": "dipole layers between amorphous silica and largely crystalline hafnia", "design": {"dopant": "Dy", "codopant": "Nd", "share": 50}, "added_cations_1e14_per_cm2": {"Dy": 3.63, "Nd": 3.63}, "method": "Learned potentials made this structure. NEP89 quenched the two films, and PET-MAD relaxed them, and then, with every mass set to 25 u, melted the middle of the stack at 5000 K, held it at 3200 K for 4.5 ps, cooled it to 1400 K in 9 ps and then to 100 K, and relaxed it. r²SCAN in our DFT code at 500 eV (PAW, Γ point, dipole correction) then relaxed it for up to 12 steps, towards 0.12 eV/Å. Atoms tagged 0 stayed where the potentials put them, and those tagged 2 moved as one body. The undoped stacks' and crystalline oxides' values were calculated beforehand in our DFT code, with the same PAW files. A threshold shift is the vacuum step of a blank, which is the same stack with a layer of HfO₂, less this stack's. The learned potential is poor for open 4f shells, so it melted Y in place of Dy, and only the DFT relaxation tells the two apart. There Dy is trivalent, with its 4f electrons held in the core, so their levels are left out of the gap. The learned potential is poor for open 4f shells, so it melted La in place of Nd, and only the DFT relaxation tells the two apart. There Nd is trivalent, with its 4f electrons held in the core, so their levels are left out of the gap.", "check_against_measurements": "This method missed its check: for six elements, differences between mean shifts were 0.32 V off, where 0.25 was allowed and predicting no change gives 0.44. That supports a large change's direction, and not its size. The other quantities are unchecked. Measured with Dy alone, in other stacks: about −0.25 V from a 1 nm cap, of which an unknown share reached the interface (Van Elshocht et al., Journal of Vacuum Science and Technology B 27, 209, 2009). No measured shift was compared for Nd.", "limits": "There is no silicon channel, gate metal or fixed charge, and the layer was put at the interface by hand. The potentials have no explicit long-range electrostatics. PET-MAD's energies favour large dipoles more than r²SCAN's do, so it probably exaggerates differences between layers. The slab's free faces can set its gap. The melt's height is fixed by an assumed volume for each oxide, which the added thickness mostly repeats.", "note": "This is one small glass. Its step scatters from glass to glass by 0.6 to 1.2 V, depending on the layer, so only the mean of many is a prediction. A state's shares are as our DFT code divides it among the atoms, and another division would give other shares.", "caution": "Some of these results are doubtful; see the notes after them.", "zero_of_the_shifts": "The blank only adds HfO₂ to HfO₂, which should shift nothing, yet its vacuum step lies 0.26 ± 0.05 V from that of the stack with no layer, for an unknown cause. So the zero of these shifts is unsure by about that much, and those from the blank were mostly more negative than the measured ones.", "threshold_shift_of_all_cells_V": {"mean": -0.592, "standard_error": 0.069, "cells": 128, "mean_from_the_stack_with_no_layer": -0.327}, "r2SCAN": {"vacuum_step_hafnia_less_silica_eV": -1.224, "slab_gap_eV": 4.11, "highest_filled_state_shares": {"Si": 0.0, "O": 0.95, "Hf": 0.03, "Nd": 0.01, "Dy": 0.01}, "lowest_empty_state_shares": {"Si": 0.0, "O": 0.4, "Hf": 0.6, "Nd": 0.0, "Dy": 0.0}, "threshold_shift_V": -0.149, "largest_force_left_eV_per_angstrom": 0.097, "dopants": {"Dy": {"effective_coordination_number": 4.99, "oxygen_bond_angstrom": 2.266, "share_of_its_oxygens_on_Si": 0.5, "share_of_its_oxygens_on_Hf": 0.44}, "Nd": {"effective_coordination_number": 5.19, "oxygen_bond_angstrom": 2.378, "share_of_its_oxygens_on_Si": 0.55, "share_of_its_oxygens_on_Hf": 0.5}}, "Si_O_Si_bridges": 41, "oxygens_on_one_Si": 14, "O_O_bonds": 0}, "structure_from_the_learned_potentials": {"cell_angstrom": [10.5, 10.5, 29.0], "elements": "Si Si Si O Si O Si O O O O Si Si Si Si O O Si O Si Si O O Si O Si O O Si O O Si O Si O Si Si O Si Si Si O O O O O O O O Si O O O O Si O O O O O O O O O O O O O O O O O O Hf Hf O O O O O O O O O Hf O O O O O O O O Hf O O O Hf O Hf O O Hf O Hf Hf Hf O O O Hf O O Hf Hf O O Hf O O Hf Hf O O O Hf Hf O O Hf Hf O Hf O O O O Hf Hf O O Hf O O O O O O O O O Nd Dy Dy O O Nd O Dy O Nd Dy Nd O", "tags": "10111100011101110101110110100110100001000111000001010100100100000101011121111211211122212221211122121122112222222211222211212111121121211212122111111111111111111111", "positions_angstrom": [[0.46, 9.01, 11.578], [4.583, 10.281, 5.988], [4.521, 6.187, 10.35], [10.491, 0.066, 11.699], [5.486, 3.73, 15.504], [8.258, 3.853, 9.949], [7.96, 3.932, 8.373], [3.571, 0.845, 5.23], [2.392, 4.998, 7.492], [6.253, 9.848, 15.076], [5.698, 6.947, 9.501], [9.41, 6.676, 12.099], [2.43, 1.911, 5.747], [5.245, 8.598, 14.877], [4.907, 3.095, 10.274], [2.982, 0.817, 9.788], [4.439, 0.126, 7.59], [2.401, 1.712, 11.048], [9.932, 1.533, 7.246], [7.678, 3.136, 11.302], [9.981, 1.349, 10.82], [4.42, 6.47, 11.912], [4.771, 2.489, 8.768], [2.558, 8.55, 13.802], [6.233, 2.404, 10.929], [3.667, 1.329, 8.392], [5.147, 4.672, 10.271], [2.744, 3.464, 5.318], [8.448, 7.494, 6.544], [9.046, 6.784, 10.462], [4.21, 6.594, 18.227], [3.612, 7.319, 6.275], [0.857, 2.18, 10.583], [7.721, 10.218, 5.806], [0.664, 5.128, 5.626], [2.115, 6.365, 8.323], [6.062, 6.389, 8.013], [5.121, 5.052, 16.463], [2.249, 4.91, 5.867], [8.604, 1.15, 8.1], [9.87, 1.815, 5.642], [3.455, 2.989, 11.057], [9.782, 8.304, 12.46], [8.16, 6.628, 13.122], [9.361, 3.34, 5.305], [0.924, 1.578, 5.177], [7.606, 2.42, 7.915], [9.434, 7.773, 7.822], [8.337, 8.736, 5.504], [10.03, 7.361, 9.284], [4.711, 6.505, 7.153], [4.126, 9.07, 13.731], [7.852, 10.403, 7.419], [3.1, 6.382, 9.616], [9.651, 4.77, 6.048], [9.295, 4.494, 7.621], [0.643, 6.265, 8.928], [6.132, 10.405, 5.461], [3.072, 6.178, 5.218], [0.225, 5.823, 12.37], [4.128, 8.732, 5.688], [7.008, 7.414, 7.238], [8.808, 6.131, 5.714], [6.715, 4.896, 8.003], [2.352, 7.602, 7.284], [1.866, 8.693, 12.302], [8.712, 0.802, 5.063], [0.338, 8.599, 10.021], [2.51, 1.845, 7.374], [9.148, 0.8, 9.562], [7.126, 3.777, 15.305], [2.333, 1.186, 12.537], [8.563, 1.688, 23.864], [0.444, 5.471, 18.629], [5.573, 1.816, 18.621], [7.447, 4.169, 12.442], [4.357, 1.702, 20.302], [8.532, 3.438, 21.909], [9.822, 7.188, 18.761], [4.375, 0.231, 18.196], [0.878, 8.674, 23.937], [7.624, 8.726, 19.971], [9.767, 10.187, 18.577], [9.59, 4.987, 20.109], [4.687, 5.176, 22.394], [8.566, 8.68, 23.873], [8.53, 10.427, 21.917], [9.257, 7.99, 15.89], [5.807, 3.429, 22.097], [3.317, 1.68, 23.876], [8.535, 6.938, 21.908], [1.875, 1.547, 19.919], [0.562, 6.932, 22.108], [0.436, 1.382, 18.434], [1.771, 10.458, 17.812], [1.923, 1.853, 15.851], [3.318, 8.671, 23.864], [7.276, 6.929, 23.49], [6.964, 1.745, 20.196], [9.943, 5.184, 22.395], [9.851, 2.062, 16.793], [2.345, 4.787, 15.673], [7.271, 3.434, 23.49], [3.283, 6.91, 21.916], [3.131, 7.085, 19.84], [3.076, 10.308, 19.7], [9.943, 8.679, 22.407], [3.277, 10.433, 21.919], [3.278, 3.42, 21.91], [3.316, 5.167, 23.87], [9.943, 1.682, 22.402], [0.876, 1.682, 23.932], [0.873, 5.182, 23.928], [7.274, 10.431, 23.498], [3.362, 6.399, 16.362], [7.008, 5.139, 20.21], [0.555, 3.432, 22.111], [2.027, 10.427, 23.507], [6.127, 8.677, 23.921], [0.556, 10.429, 22.124], [8.103, 3.43, 19.9], [0.843, 3.531, 16.122], [6.122, 5.18, 23.919], [9.569, 1.842, 20.014], [8.563, 5.188, 23.861], [8.104, 6.849, 19.743], [2.871, 3.397, 19.842], [4.348, 8.693, 20.313], [6.205, 7.329, 14.558], [2.026, 6.923, 23.501], [5.579, 5.104, 18.635], [5.312, 2.224, 16.19], [4.686, 1.681, 22.4], [1.72, 6.778, 17.518], [6.124, 1.686, 23.923], [6.93, 3.47, 18.22], [7.183, 0.639, 17.909], [4.694, 8.675, 22.397], [8.121, 0.094, 19.641], [5.802, 10.43, 22.113], [4.251, 3.433, 18.415], [2.027, 3.428, 23.498], [5.808, 6.926, 22.099], [4.407, 5.157, 20.326], [8.881, 2.092, 11.746], [1.749, 9.512, 14.847], [7.104, 6.436, 18.03], [8.86, 0.373, 14.562], [4.247, 8.273, 16.123], [1.933, 5.324, 19.965], [0.462, 3.445, 14.183], [2.108, 4.878, 13.246], [8.207, 8.837, 14.271], [7.738, 1.574, 15.988], [4.746, 4.134, 14.106], [10.001, 4.925, 16.908], [8.121, 5.916, 16.043], [1.247, 3.457, 18.312], [0.391, 8.642, 17.45], [1.862, 8.613, 19.625], [3.564, 0.373, 16.05], [6.074, 5.611, 13.055], [0.529, 1.064, 14.06], [2.598, 7.007, 14.356]]}, "structure_after_r2SCAN": {"cell_angstrom": [10.5, 10.5, 29.0], "elements": "Si Si Si O Si O Si O O O O Si Si Si Si O O Si O Si Si O O Si O Si O O Si O O Si O Si O Si Si O Si Si Si O O O O O O O O Si O O O O Si O O O O O O O O O O O O O O O O O O Hf Hf O O O O O O O O O Hf O O O O O O O O Hf O O O Hf O Hf O O Hf O Hf Hf Hf O O O Hf O O Hf Hf O O Hf O O Hf Hf O O O Hf Hf O O Hf Hf O Hf O O O O Hf Hf O O Hf O O O O O O O O O Nd Dy Dy O O Nd O Dy O Nd Dy Nd O", "tags": "10111100011101110101110110100110100001000111000001010100100100000101011121111211211122212221211122121122112222222211222211212111121121211212122111111111111111111111", "positions_angstrom": [[0.399, 9.155, 11.521], [4.583, 10.281, 5.988], [4.526, 6.208, 10.337], [10.452, 0.208, 11.689], [5.214, 4.073, 15.396], [8.286, 3.897, 9.935], [7.96, 3.932, 8.373], [3.571, 0.845, 5.23], [2.392, 4.998, 7.492], [6.173, 10.202, 14.966], [5.701, 6.974, 9.493], [9.394, 6.833, 12.12], [2.43, 1.911, 5.747], [5.174, 8.941, 14.78], [4.914, 3.123, 10.26], [2.966, 0.843, 9.787], [4.439, 0.126, 7.59], [2.382, 1.784, 11.016], [9.932, 1.533, 7.246], [7.674, 3.234, 11.292], [9.97, 1.476, 10.786], [4.393, 6.496, 11.898], [4.771, 2.489, 8.768], [2.508, 8.866, 13.678], [6.253, 2.456, 10.925], [3.667, 1.329, 8.392], [5.143, 4.7, 10.229], [2.744, 3.464, 5.318], [8.448, 7.494, 6.544], [9.012, 6.874, 10.478], [4.006, 7.0, 18.11], [3.612, 7.319, 6.275], [0.853, 2.273, 10.501], [7.721, 10.218, 5.806], [0.664, 5.128, 5.626], [2.115, 6.365, 8.323], [6.062, 6.389, 8.013], [4.811, 5.394, 16.33], [2.249, 4.91, 5.867], [8.604, 1.15, 8.1], [9.87, 1.815, 5.642], [3.464, 3.028, 11.03], [9.708, 8.484, 12.414], [8.175, 6.75, 13.185], [9.361, 3.34, 5.305], [0.924, 1.578, 5.177], [7.606, 2.42, 7.915], [9.434, 7.773, 7.822], [8.337, 8.736, 5.504], [10.019, 7.408, 9.298], [4.711, 6.505, 7.153], [4.077, 9.372, 13.597], [7.852, 10.403, 7.419], [3.104, 6.39, 9.606], [9.651, 4.77, 6.048], [9.295, 4.494, 7.621], [0.651, 6.316, 8.965], [6.132, 10.405, 5.461], [3.072, 6.178, 5.218], [0.27, 6.079, 12.328], [4.128, 8.732, 5.688], [7.008, 7.414, 7.238], [8.808, 6.131, 5.714], [6.715, 4.896, 8.003], [2.352, 7.602, 7.284], [1.835, 8.87, 12.18], [8.712, 0.802, 5.063], [0.275, 8.706, 9.976], [2.51, 1.845, 7.374], [9.11, 0.859, 9.581], [6.832, 4.275, 15.127], [2.267, 1.282, 12.505], [8.209, 2.039, 23.697], [0.176, 5.786, 18.451], [5.296, 2.165, 18.454], [7.402, 4.31, 12.377], [4.045, 2.054, 20.128], [8.179, 3.79, 21.742], [9.555, 7.503, 18.58], [4.124, 0.568, 18.045], [0.525, 9.025, 23.77], [7.426, 9.074, 19.784], [9.514, 10.556, 18.403], [9.275, 5.326, 19.909], [4.334, 5.527, 22.227], [8.213, 9.031, 23.706], [8.176, 10.778, 21.75], [9.101, 8.352, 15.779], [5.454, 3.78, 21.93], [2.964, 2.031, 23.709], [8.182, 7.289, 21.741], [1.565, 1.895, 19.763], [0.209, 7.283, 21.941], [0.182, 1.742, 18.249], [1.539, 10.798, 17.656], [1.697, 2.147, 15.768], [2.965, 9.022, 23.697], [6.923, 7.28, 23.323], [6.658, 2.085, 20.029], [9.589, 5.535, 22.228], [9.592, 2.462, 16.627], [2.147, 5.157, 15.566], [6.918, 3.785, 23.323], [2.93, 7.26, 21.749], [2.803, 7.429, 19.659], [2.776, 10.661, 19.53], [9.589, 9.03, 22.24], [2.924, 10.784, 21.752], [2.925, 3.771, 21.743], [2.963, 5.518, 23.703], [9.59, 2.033, 22.235], [0.522, 2.033, 23.765], [0.52, 5.533, 23.761], [6.921, 10.782, 23.331], [3.163, 6.78, 16.254], [6.697, 5.489, 20.062], [0.202, 3.782, 21.944], [1.674, 10.778, 23.34], [5.774, 9.028, 23.754], [0.203, 10.78, 21.957], [7.796, 3.775, 19.735], [0.659, 3.867, 15.912], [5.768, 5.531, 23.752], [9.268, 2.202, 19.829], [8.21, 5.539, 23.694], [7.841, 7.18, 19.565], [2.584, 3.748, 19.671], [4.012, 9.044, 20.15], [6.151, 7.67, 14.467], [1.673, 7.274, 23.334], [5.3, 5.459, 18.494], [5.084, 2.554, 16.037], [4.333, 2.032, 22.233], [1.524, 7.127, 17.453], [5.771, 2.038, 23.756], [6.649, 3.826, 18.052], [6.937, 1.009, 17.727], [4.341, 9.026, 22.23], [7.859, 0.458, 19.452], [5.448, 10.781, 21.946], [3.979, 3.782, 18.251], [1.673, 3.778, 23.332], [5.455, 7.277, 21.932], [4.081, 5.489, 20.156], [8.904, 2.225, 11.751], [1.677, 9.848, 14.687], [6.849, 6.767, 17.865], [8.775, 0.681, 14.465], [4.137, 8.647, 16.004], [1.613, 5.666, 19.831], [0.471, 3.692, 13.963], [2.168, 5.193, 13.196], [8.117, 9.172, 14.128], [7.546, 1.881, 15.809], [4.475, 4.404, 13.981], [9.821, 5.284, 16.67], [7.963, 6.331, 15.949], [1.014, 3.808, 18.135], [0.167, 8.985, 17.361], [1.534, 8.97, 19.467], [3.357, 0.667, 15.932], [6.08, 5.752, 13.105], [0.433, 1.368, 13.938], [2.536, 7.334, 14.258]]}, "notes_on_the_results": {"known_limit": "Where our DFT code holds a lanthanide's 4f shell in the core, it uses pslibrary's PAW files with an added f projector. That projector was set by agreement with VASP, so a repeat in VASP isn't wholly independent. "}, "run_times": ["melt and quench of 2 cells with the learned potential PET-MAD, 64 runs (164 atoms): 3,372 to 6,911 s each on 4 vCPUs (AMD EPYC).", "r²SCAN relaxation in our DFT code, 128 runs (164 atoms): 130 to 1,704 s each on 16 vCPUs (AMD EPYC, Intel Xeon).", "HSE06 single point in our DFT code, 4 runs (164 atoms): 450 to 790 s each on 16 vCPUs (AMD EPYC)."]}